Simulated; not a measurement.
{"formula": "RbNbV2O8", "space_group": "Pnma", "property": "orbital make-up of the electronic states", "method": {"name": "r²SCAN, with Löwdin's projections of the states", "program": "our DFT code", "known_error": "In our tests on 61 crystals, our DFT code and VASP agreed within 0.05 eV on a centre and 1 point on a share nine times in ten, but another choice of orbitals often changes a share by 10 to 60% of itself, and typically moves a centre by 0.1 eV, or by 0.3 for an early metal's d and 0.7 for a metal's p."}, "notes": ["Our DFT code projects the states on free atoms' orbitals, made orthogonal by Löwdin's method, and our own script averages over energy, so counts and shares are approximate.", "A shell's centre is the mean energy of the middle 80% of its filled states, over all its element's atoms, and its marks are the means around their 10% and 90% points. Its count includes its share of the bonds, so a formally empty shell has one too.", "What a shell has below the lowest energy that is counted, as in the 2s bands of N, O and F, is left out, so its count can be short.", "Energies are from the valence-band top, and states are counted down to −12 eV, or −17 for Rb 4p. A shell may have gaps between its marks, so its centre is a mean and needn't be a level. Weight in a distant band can pull a mark far out, and the centre too.", "The shares of the highest filled and the lowest empty state are means over any states that are degenerate with them. Those within 0.3 eV can differ, since a flatter band nearby can outweigh that state.", "The rest of the states lies in shells that aren't named, such as most elements' outer s, or in no orbital, as between the atoms. Most metals' empty p shells aren't projected on, so their neighbours' counts and shares take in part of that weight.", "These states are calculated without spin–orbit coupling, which would split Rb 4p.", "The remaining notes are on the crystal's structure and ground state.", "In a chromate or an alkali metal's vanadate, the gap in r²SCAN can be too wide, as four were by 15 to 23% in our tests."], "values": {"filled_shells": {"Rb 4p": {"electrons_per_atom": 6.0, "centre_eV": -8.08, "lower_mark_eV": -8.1, "upper_mark_eV": -8.0}, "Nb 4d": {"electrons_per_atom": 2.4, "centre_eV": -3.62, "lower_mark_eV": -4.7, "upper_mark_eV": -1.6}, "V 3d": {"electrons_per_atom": 2.9, "centre_eV": -2.81, "lower_mark_eV": -4.3, "upper_mark_eV": -1.5}, "O 2p": {"electrons_per_atom": 4.8, "centre_eV": -1.92, "lower_mark_eV": -4.0, "upper_mark_eV": -0.3}}, "shares_within_0.3_eV_of_the_valence_band_top_percent": {"O 2p": 98, "V 3d": 1, "the rest": 1}, "shares_within_0.3_eV_of_the_conduction_band_bottom_percent": {"V 3d": 47, "Nb 4d": 36, "O 2p": 13, "the rest": 3}, "shares_of_the_highest_filled_state_percent": {"O 2p": 99, "the rest": 1}, "shares_of_the_lowest_empty_state_percent": {"V 3d": 48, "Nb 4d": 39, "O 2p": 10, "the rest": 3}}, "structure": {"cell": {"a": 14.878, "b": 5.598, "c": 9.094}, "sites": [["Rb", "4c", 0.1112, 0.25, 0.0565], ["Nb", "4c", 0.1605, 0.25, 0.5028], ["V", "4c", 0.3369, 0.25, 0.2476], ["V", "4c", 0.4388, 0.25, 0.8164], ["O", "4c", 0.0385, 0.25, 0.5858], ["O", "4c", 0.2828, 0.25, 0.4195], ["O", "4c", 0.4437, 0.25, 0.2733], ["O", "4c", 0.4577, 0.25, 0.6411], ["O", "8d", 0.1246, 0.0032, 0.3602], ["O", "8d", 0.1953, 0.0014, 0.6475]], "relaxed_in": "r²SCAN", "starting_structure": "a calculated one from the Materials Project"}, "ground_state": {"method": "r²SCAN", "program": "our DFT code", "energy_above_hull_meV_per_atom": 0, "magnetic_order": "none"}, "notes_on_the_results": {"notes": ["The highest energy at which Rb 4p holds most of the states is −7.98 eV, and the next band begins 3.25 eV above that."]}, "run_times": {"this_property": ["Our DFT code, r²SCAN single point with density of states (48 atoms, 45 k-points, 240-point k-mesh for the density of states): 2.6 min on 16 vCPUs (AMD EPYC)."]}}